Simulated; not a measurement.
{"material": "amorphous Nb₆₆Si₂₁Hf₁₃ oxide", "family": "optical oxide films and glasses", "design": {"base": "Nb", "second": "Hf", "second_percent": 13, "third": "Si", "third_percent": 21, "fourth": null, "fourth_percent": 0}, "nominal_atomic_percent": {"Hf": 3.9, "Nb": 19.82, "O": 69.97, "Si": 6.31}, "method": "One cell of this glass, which learned potentials quenched from the melt and DFT then relaxed. One cell's values scatter about the glass's. Springs kept the hot anions from pairing. So fast a quench leaves more disorder than a real glass has, and the composition may really crystallise or unmix. VASP then calculated the cells in r²SCAN+rVV10 at one k-point, without spin. A cell counts as relaxed if no force is over 0.15 eV/Å. A learned potential proposes how the ions follow a strain or a field, and directions in which it slides are pinned. That can leave one cell's modulus a fifth too high. The moduli are Voigt's averages, an upper bound. Neighbours are counted within 1.32 times the cation's usual distance to its three nearest anions, and their means are over the cations. The mean bond length averages each kind of bond's median. The formation energy is from the elements' crystals and molecules, whose runs had their own cutoff and k-meshes, with no correction. The electrons' responses are plain r²SCAN's. The spectrum is of independent electrons on a finer mesh, with the empty bands raised by HSE06's shift. Tauc's line is fitted where α is 30,000 to 200,000 per cm, and no gap is given where it ends well below the cells' lowest transitions. The index is at 633 nm, from ε∞ in a finite field, with that spectrum's dispersion.", "check_against_measurements": {"summary": "Against measurements on dense films and bulk glasses of oxides and oxynitrides, this method's mean error, and its root-mean-square error in a change, were: density 1% low and 5% (45 cases); Young's modulus 18% low and 21% (29 cases); index 1% high and 3% (34 cases); dielectric constant κ 3% low and 37% (76 cases); Tauc gap 13% low and 23% (31 cases, and 1 with no value). Over amorphous materials of all sorts, they were 1% high and 2% for 50 bond lengths, and 1% high and 13% for 53 coordination numbers. No formation energy or thermal conductivity was compared.", "properties": {"density": {"bar": "met", "least_change_taken_as_resolved": "12%"}, "Young's modulus": {"bar": "missed, with an error in a change of 21% (23% among films), against a bar of 11% and 64% for predicting no change", "least_change_taken_as_resolved": "26%"}, "refractive index": {"bar": "missed, with an error in a change of 4.1% among films, against a bar of 3.5% and 19% for predicting no change", "least_change_taken_as_resolved": "7%"}, "dielectric constant κ": {"bar": "missed, with an error in a change of 37% (45% among films), against a bar of 15% and 90% for predicting no change", "least_change_taken_as_resolved": "57%"}, "Tauc gap": {"bar": "missed, with an error in a change of 23%, against a bar of 9% and 39% for predicting no change", "least_change_taken_as_resolved": "26%"}, "mean bond length": {"bar": "missed, with an error in a change of 2.7% among films, against a bar of 2% and 22% for predicting no change", "least_change_taken_as_resolved": "4%"}, "mean coordination number": {"bar": "missed, with an error in a change of 13% (15% among films), against a bar of 10% and 69% for predicting no change", "least_change_taken_as_resolved": "17%"}}}, "atoms_in_the_cell": {"Hf": 4, "Nb": 20, "O": 72, "Si": 7}, "density_g_per_cm3": 4.3, "youngs_modulus_gpa": 75.012, "mean_coordination": 5.161, "mean_bond_length_angstrom": 1.904, "formation_energy_ev_per_atom": -2.968, "static_dielectric_constant": 14.788, "refractive_index": 1.98, "tauc_gap_ev": 4.244, "bulk_modulus_gpa": 47.794, "shear_modulus_gpa": 30.285, "electronic_dielectric_constant": 3.749, "hse06_gap_between_levels_at_gamma_ev": 4.056, "failures": [], "structure_from_the_learned_potential": {"cubic_cell_side_angstrom": 11.469, "positions_angstrom": {"Hf": [[10.438, 3.446, 4.686], [11.34, 2.911, 11.296], [7.476, 2.386, 3.677], [10.071, 0.117, 5.298]], "Nb": [[1.929, 5.456, 5.556], [7.644, 7.376, 10.776], [4.136, 7.475, 9.342], [8.646, 0.775, 0.827], [11.462, 8.125, 10.525], [9.443, 5.441, 7.031], [9.7, 2.291, 7.951], [11.279, 8.311, 6.964], [4.785, 4.536, 11.324], [6.459, 0.616, 7.298], [6.662, 5.146, 8.202], [11.413, 10.149, 2.095], [2.745, 1.74, 10.081], [4.056, 2.968, 3.648], [1.386, 5.421, 9.122], [8.921, 7.516, 2.644], [6.119, 5.155, 2.776], [9.052, 4.587, 1.33], [3.806, 2.988, 6.899], [5.081, 0.104, 4.493]], "O": [[3.375, 8.818, 10.51], [9.356, 2.467, 0.602], [7.726, 5.938, 3.096], [7.85, 0.797, 2.488], [8.372, 8.431, 4.247], [10.01, 5.949, 2.215], [3.983, 1.694, 5.461], [11.113, 9.84, 6.02], [10.554, 3.614, 6.779], [0.345, 2.837, 1.79], [0.477, 9.418, 0.248], [7.876, 8.085, 1.283], [7.557, 5.718, 6.652], [7.983, 1.442, 7.956], [0.225, 8.807, 8.738], [7.534, 0.348, 10.834], [8.36, 10.636, 5.787], [6.564, 1.18, 5.405], [1.391, 3.784, 10.073], [7.976, 5.669, 0.295], [0.946, 7.021, 6.166], [3.491, 0.013, 10.201], [1.537, 9.342, 2.822], [6.482, 10.736, 8.648], [4.541, 8.824, 8.056], [5.26, 6.427, 3.948], [2.724, 6.534, 4.239], [0.981, 0.317, 2.122], [5.289, 6.367, 8.218], [9.675, 7.445, 7.061], [4.276, 3.971, 2.134], [3.448, 4.09, 5.159], [6.342, 10.207, 4.122], [7.845, 6.385, 9.183], [5.009, 10.729, 6.356], [3.537, 10.818, 3.737], [10.023, 11.091, 0.84], [10.421, 4.625, 0.03], [10.616, 0.926, 7.075], [1.013, 6.551, 10.645], [8.538, 4.018, 8.144], [3.972, 8.417, 2.84], [2.669, 2.165, 8.229], [9.173, 3.525, 3.158], [5.541, 10.229, 11.121], [5.477, 5.807, 1.107], [2.441, 2.192, 3.206], [11.231, 5.645, 8.317], [2.332, 4.579, 7.304], [5.981, 3.738, 4.196], [0.055, 1.724, 4.226], [5.108, 1.618, 7.882], [3.875, 2.802, 11.133], [2.525, 6.913, 8.529], [4.118, 8.334, 5.498], [5.304, 1.483, 3.167], [9.781, 7.608, 10.753], [9.738, 5.34, 5.247], [1.211, 1.34, 10.914], [9.019, 1.95, 5.09], [10.376, 10.817, 3.505], [6.079, 4.31, 10.058], [5.797, 7.46, 10.518], [7.122, 3.622, 1.884], [0.773, 4.479, 4.62], [7.846, 9.239, 10.269], [6.615, 8.702, 6.243], [5.295, 3.971, 7.273], [10.397, 2.217, 9.604], [3.639, 5.61, 10.401], [10.486, 8.485, 2.362], [3.413, 10.386, 1.165]], "Si": [[5.073, 9.083, 6.57], [0.919, 1.75, 2.825], [3.932, 10.208, 11.121], [6.841, 10.477, 10.198], [3.073, 9.741, 2.599], [7.486, 9.462, 5.089], [4.059, 7.453, 4.129]]}}, "structure_relaxed_by_dft": {"cubic_cell_side_angstrom": 11.483, "positions_angstrom": {"Hf": [[10.45, 3.459, 4.682], [11.353, 2.934, 11.317], [7.476, 2.371, 3.701], [10.098, 0.122, 5.307]], "Nb": [[1.925, 5.454, 5.556], [7.642, 7.385, 10.826], [4.139, 7.483, 9.364], [8.654, 0.787, 0.827], [11.463, 8.131, 10.538], [9.46, 5.448, 7.017], [9.713, 2.304, 7.968], [11.294, 8.318, 6.965], [4.786, 4.536, 11.338], [6.471, 0.628, 7.304], [6.689, 5.161, 8.228], [11.426, 10.175, 2.092], [2.725, 1.755, 10.096], [4.073, 2.962, 3.654], [1.394, 5.425, 9.122], [8.944, 7.525, 2.658], [6.131, 5.151, 2.774], [9.064, 4.599, 1.361], [3.812, 2.985, 6.911], [5.08, 0.094, 4.498]], "O": [[3.355, 8.835, 10.505], [9.375, 2.479, 0.623], [7.767, 5.901, 3.05], [7.883, 0.808, 2.499], [8.374, 8.426, 4.261], [10.05, 5.972, 2.227], [4.015, 1.679, 5.461], [11.116, 9.849, 6.022], [10.547, 3.63, 6.766], [0.343, 2.854, 1.804], [0.462, 9.414, 0.257], [7.877, 8.089, 1.301], [7.567, 5.698, 6.646], [7.992, 1.468, 7.948], [0.201, 8.802, 8.748], [7.536, 0.341, 10.856], [8.378, 10.662, 5.793], [6.582, 1.179, 5.408], [1.395, 3.792, 10.09], [7.983, 5.667, 0.295], [0.932, 7.011, 6.167], [3.473, 0.031, 10.22], [1.533, 9.355, 2.819], [6.525, 10.746, 8.636], [4.561, 8.831, 8.076], [5.31, 6.45, 3.947], [2.765, 6.528, 4.273], [0.981, 0.324, 2.133], [5.313, 6.377, 8.239], [9.687, 7.451, 7.064], [4.277, 3.975, 2.14], [3.436, 4.066, 5.171], [6.357, 10.218, 4.139], [7.833, 6.399, 9.199], [5.022, 10.744, 6.36], [3.547, 10.832, 3.725], [10.034, 11.121, 0.841], [10.438, 4.654, 0.061], [10.643, 0.958, 7.084], [1.01, 6.56, 10.636], [8.574, 4.048, 8.174], [3.975, 8.419, 2.848], [2.661, 2.174, 8.236], [9.172, 3.525, 3.165], [5.533, 10.233, 11.092], [5.477, 5.809, 1.108], [2.452, 2.193, 3.21], [11.251, 5.64, 8.316], [2.328, 4.597, 7.31], [5.981, 3.742, 4.207], [0.055, 1.729, 4.237], [5.115, 1.627, 7.893], [3.866, 2.811, 11.141], [2.542, 6.913, 8.525], [4.153, 8.349, 5.507], [5.329, 1.479, 3.17], [9.778, 7.607, 10.777], [9.752, 5.363, 5.227], [1.197, 1.352, 10.948], [9.032, 1.953, 5.089], [10.382, 10.842, 3.51], [6.076, 4.315, 10.066], [5.795, 7.46, 10.545], [7.113, 3.611, 1.889], [0.768, 4.484, 4.601], [7.853, 9.24, 10.294], [6.644, 8.723, 6.276], [5.273, 3.989, 7.296], [10.397, 2.236, 9.634], [3.651, 5.616, 10.4], [10.483, 8.517, 2.375], [3.415, 10.382, 1.156]], "Si": [[5.097, 9.097, 6.591], [0.923, 1.761, 2.835], [3.923, 10.226, 11.12], [6.852, 10.487, 10.197], [3.074, 9.742, 2.593], [7.506, 9.476, 5.106], [4.09, 7.462, 4.14]]}}, "run_times": ["melt and quench on the learned potential PET-MAD-S 1.6 (with VASP's single points, to correct its pressure), 6 runs (100 to 103 atoms): 6,736 to 10,762 s each on 4 vCPUs (AMD EPYC).", "r²SCAN+rVV10 relaxation in VASP, 6 runs (100 to 103 atoms): 312 to 1,017 s each on 16 vCPUs (AMD EPYC, Intel Xeon).", "r²SCAN response to a field in VASP, 4 runs (100 to 103 atoms): 2,082 to 4,072 s each on 16 vCPUs (AMD EPYC, Intel Xeon).", "r²SCAN+rVV10 force constants in VASP, 4 runs (100 to 103 atoms): 574 to 943 s each on 16 vCPUs (AMD EPYC).", "r²SCAN+rVV10 elastic constants in VASP, 6 runs (100 to 103 atoms): 950 to 1,982 s each on 16 vCPUs (AMD EPYC).", "HSE06 levels in VASP, 4 runs (100 to 103 atoms): 227 to 317 s each on 16 vCPUs (AMD EPYC, Intel Xeon).", "r²SCAN optical spectrum in VASP, 4 runs (100 to 103 atoms): 874 to 988 s each on 16 vCPUs (AMD EPYC, Intel Xeon).", "r²SCAN response to a field in VASP (again, by damped steps, as the Born charges had missed their sum rule), 3 runs (100 to 103 atoms): 3,549 to 6,747 s each on 16 vCPUs (AMD EPYC, Intel Xeon)."]}